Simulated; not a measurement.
{"formula": "Ni5Ga3", "space_group": "Cmmm", "property": "electric field gradients and quadrupole couplings", "method": {"name": "r²SCAN", "program": "our DFT code", "known_error": "In our tests on 74 crystals, 83 quadrupole couplings of various elements lay typically 10% from the measured ones, and within 25% four times in five, though small ones can be far off."}, "notes": ["The gradients are for atoms at rest. Vzz is the tensor's principal value of largest size. A coupling is the size of eQVzz/h, for the isotope's tabulated quadrupole moment Q (Stone, IAEA, INDC(NDS)-0833, 2021). A site's number counts its element's sites in the structure's order."], "caution": "Some of these results are doubtful; see the notes after them.", "values": {"sites": {"Ni1": {"Vzz_1e21_V_per_m2": 2.88, "asymmetry": 0.67, "isotope": "61Ni", "quadrupole_coupling_size_MHz": 11.3, "highest_NQR_line_MHz": 6.04}, "Ni2": {"Vzz_1e21_V_per_m2": -3.59, "asymmetry": 0.34, "isotope": "61Ni", "quadrupole_coupling_size_MHz": 14.1, "highest_NQR_line_MHz": 7.16}, "Ni3": {"Vzz_1e21_V_per_m2": -2.14, "asymmetry": 0.16, "isotope": "61Ni", "quadrupole_coupling_size_MHz": 8.37, "highest_NQR_line_MHz": 4.2}, "Ga1": {"Vzz_1e21_V_per_m2": 6.27, "asymmetry": 0.46, "Vzz_axis": "along b", "isotope": "69Ga", "quadrupole_coupling_size_MHz": 25.9, "highest_NQR_line_MHz": 13.4}, "Ga2": {"Vzz_1e21_V_per_m2": 1.84, "asymmetry": 0.08, "Vzz_axis": "along b", "isotope": "69Ga", "quadrupole_coupling_size_MHz": 7.61, "highest_NQR_line_MHz": 3.81}}}, "structure": {"cell": {"a": 6.685, "b": 7.437, "c": 3.7}, "sites": [["Ni", "2a", 0, 0, 0], ["Ni", "4e", 0.25, 0.25, 0], ["Ni", "4h", 0.2749, 0, 0.5], ["Ga", "2b", 0.5, 0, 0], ["Ga", "4j", 0, 0.219, 0.5]], "relaxed_in": "r²SCAN", "starting_structure": "a measured one from the Crystallography Open Database"}, "ground_state": {"method": "r²SCAN", "program": "our DFT code", "energy_above_hull_meV_per_atom": 0, "magnetic_order": "none"}, "notes_on_the_results": {"notes": ["By Löwdin's projections, Ga1's p orbital along the axis of Vzz holds 0.75 electrons, and the two across it 0.92 each on average; Ga2's p orbital along the axis of Vzz holds 0.81 electrons, and the two across it 0.86 each on average. These counts move charge from anions to cations, so they compare only between sites with like neighbours, and to about 0.03 electron. So small an imbalance says little about the gradient.", "The gradient at Ni1, Ni2 and Ni3 is less sure than the known error says. In our repeats of gradients over 0.3 × 10²¹ V/m² that passed our other checks, our DFT code's and VASP's sizes differed by over a quarter at 17 of 48 sites of Ni and 12 of 44 of Ir, against 4% of all others.", "At Ni1, Ni2 and Ni3, a coarser mesh of k-points may change the gradient by up to a quarter, or by 0.04 × 10²¹ V/m² where it is small."]}, "run_times": {"this_property": ["Our DFT code, r²SCAN single point with electric field gradients, 2 runs (8 atoms): 23 s (2,000 k-points) and 45 s (4,312 k-points) on 16 vCPUs (AMD EPYC).", "Our DFT code, r²SCAN single point (8 atoms, 1,000 k-points): 57 s on 4 vCPUs (AMD EPYC).", "Together these used 22 vCPU-minutes."]}}